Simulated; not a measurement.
{"series": "Hf0.5Zr0.5O2 with 2 X on cation sites and 1 anion vacancy, in a cell of 32 formula units, stress-free", "what_changes": "the element X", "about": "These values are gathered from the members' own records, and the series may have further members that aren't given here. A pair of members is compared in the methods that have both. The methods disagree on it if two put it in opposite orders, each by more than any stated margin, and it's otherwise too close to tell if one is within that margin. Signs are counted likewise. A percentage is null where the mean size is within the margin. Agreement between methods doesn't show that they're right.", "quantities": [{"quantity": "the monoclinic (P2₁/c) phase's energy over the polar phase's, in meV per formula unit", "methods_and_checks": ["DFT, from structures that the learned potential PET-MAD proposed. Each semilocal functional has its own relaxations, and any other method is a single point on those of r²SCAN+rVV10. The nearest checks against measurements follow, for r²SCAN+rVV10. The tetragonal phase's energy over the monoclinic's at 0 K, against the heats of that change in hot HfO2 and ZrO2: 28% too high on 2 values (mark 30%); the change is 98% off. This missed our marks. Whether the dopants with which one lab found a high remanent polarisation (Y, La, Sr, Ba, Nd, Sm and Er) favour polar over monoclinic HfO2, at 6.25%, more than those with a low one (Al, Ga, In, Mg, Co and Ni): 42 of 42 pairs go the right way. This met our marks. The order within either group wasn't tested. Which way HfO2's phases move with more Y, Sr, Ba, Mg or Ce, against experiment: 5 of 6 go the right way. This met our marks. The wrong one is Mg's."], "members": [{"member": "Al", "r²SCAN+rVV10": -33.3, "r²SCAN": -50.0, "PBEsol": -50.6, "LDA": -37.4, "HSE06": -62.3}, {"member": "Y", "r²SCAN+rVV10": -28.1, "r²SCAN": -45.9, "PBEsol": -46.0, "LDA": -32.3, "HSE06": -59.2}, {"member": "La", "r²SCAN+rVV10": -11.5, "r²SCAN": -26.1, "PBEsol": -28.0, "LDA": -16.0, "HSE06": -34.9}, {"member": "Gd", "r²SCAN+rVV10": -24.8, "r²SCAN": -43.0, "PBEsol": -43.5, "LDA": -29.6, "HSE06": -56.0}, {"member": "Ga", "r²SCAN+rVV10": -33.6, "r²SCAN": -50.3, "PBEsol": -50.5, "LDA": -37.3, "HSE06": -62.0}, {"member": "Sc", "r²SCAN+rVV10": -39.1, "r²SCAN": -55.2, "PBEsol": -55.3, "LDA": -43.3, "HSE06": -65.9}, {"member": "B", "r²SCAN+rVV10": -41.8, "r²SCAN": -57.2, "PBEsol": -56.2, "LDA": -44.6, "HSE06": -69.4}, {"member": "Sm", "r²SCAN+rVV10": -20.6, "r²SCAN": -39.3, "PBEsol": -40.4, "LDA": -26.2, "HSE06": -53.4}, {"member": "Dy", "r²SCAN+rVV10": -27.6, "r²SCAN": -45.5, "PBEsol": -45.6, "LDA": -32.1, "HSE06": -57.9}, {"member": "Er", "r²SCAN+rVV10": -29.5, "r²SCAN": -47.2, "PBEsol": -47.1, "LDA": -33.7, "HSE06": -59.1}, {"member": "Yb", "r²SCAN+rVV10": -31.0, "r²SCAN": -47.4, "PBEsol": -47.8, "LDA": -35.9, "HSE06": -57.7}, {"member": "Lu", "r²SCAN+rVV10": -32.6, "r²SCAN": -49.0, "PBEsol": -49.4, "LDA": -37.6, "HSE06": -58.9}, {"member": "Sb", "r²SCAN+rVV10": -20.8, "r²SCAN": -37.0, "PBEsol": -39.3, "LDA": -27.4, "HSE06": -48.5}, {"member": "Cr", "r²SCAN+rVV10": -35.4, "r²SCAN": -52.7, "PBEsol": -52.3, "LDA": -40.0, "HSE06": -66.4}, {"member": "Fe", "r²SCAN+rVV10": -41.4, "r²SCAN": -56.9, "PBEsol": -57.4, "LDA": -45.8, "HSE06": -68.4}, {"member": "Pr", "r²SCAN+rVV10": -14.3, "r²SCAN": -31.6, "PBEsol": -33.1, "LDA": -19.0, "HSE06": -43.1}, {"member": "Eu", "r²SCAN+rVV10": -22.9, "r²SCAN": -39.7, "PBEsol": -40.6, "LDA": -27.0, "HSE06": -50.1}, {"member": "Tb", "r²SCAN+rVV10": -26.4, "r²SCAN": -44.5, "LDA": -31.0, "HSE06": -57.0}, {"member": "Ho", "r²SCAN+rVV10": -28.7, "r²SCAN": -46.5, "PBEsol": -46.5, "LDA": -33.0, "HSE06": -58.6}, {"member": "Tm", "r²SCAN+rVV10": -30.2, "r²SCAN": -47.8, "PBEsol": -47.7, "LDA": -34.3, "HSE06": -59.6}]}, {"quantity": "the tetragonal (P4₂/nmc) phase's energy over the polar phase's, in meV per formula unit", "methods_and_checks": ["DFT, from structures that the learned potential PET-MAD proposed. Each semilocal functional has its own relaxations, and any other method is a single point on those of r²SCAN+rVV10. The nearest checks against measurements follow, for r²SCAN+rVV10. The tetragonal phase's energy over the monoclinic's at 0 K, against the heats of that change in hot HfO2 and ZrO2: 28% too high on 2 values (mark 30%); the change is 98% off. This missed our marks. Whether the dopants with which one lab found a high remanent polarisation (Y, La, Sr, Ba, Nd, Sm and Er) favour polar over monoclinic HfO2, at 6.25%, more than those with a low one (Al, Ga, In, Mg, Co and Ni): 42 of 42 pairs go the right way. This met our marks. The order within either group wasn't tested. Which way HfO2's phases move with more Y, Sr, Ba, Mg or Ce, against experiment: 5 of 6 go the right way. This met our marks. The wrong one is Mg's."], "members": [{"member": "Al", "note": "Its own record lists a doubt. Of the Hf and Zr that could have eight bonds in the tetragonal cell, fewer keep them in r²SCAN (50%) than in r²SCAN+rVV10 (80%). So that cell has distorted there, and part of the difference between the functionals is one of structure.", "r²SCAN+rVV10": 13.8, "PBEsol": 15.1, "LDA": 5.5, "HSE06": 16.6}, {"member": "Y", "r²SCAN+rVV10": 19.3, "r²SCAN": 24.9, "PBEsol": 18.1, "LDA": 1.6, "HSE06": 22.7}, {"member": "La", "note": "Its own record lists a doubt. The cell that is listed as tetragonal is so only on average. It has distorted with the cell's own period, and only 61% of the Hf and Zr that could have eight bonds keep them. An undistorted tetragonal phase would lie higher.", "r²SCAN+rVV10": 17.1, "r²SCAN": 18.8, "PBEsol": 14.4, "LDA": 4.9, "HSE06": 16.8}, {"member": "Gd", "note": "Its own record lists a doubt. Of the Hf and Zr that could have eight bonds in the tetragonal cell, fewer keep them in r²SCAN (53%) than in r²SCAN+rVV10 (84%). So that cell has distorted there, and part of the difference between the functionals is one of structure.", "r²SCAN+rVV10": 15.6, "LDA": -0.8, "HSE06": 18.6}, {"member": "Ga", "note": "Its own record lists a doubt. Of the Hf and Zr that could have eight bonds in the tetragonal cell, fewer keep them in r²SCAN (57%) than in r²SCAN+rVV10 (95%). So that cell has distorted there, and part of the difference between the functionals is one of structure.", "r²SCAN+rVV10": 12.8, "PBEsol": 12.6, "LDA": 0.4, "HSE06": 15.9}, {"member": "Sc", "r²SCAN+rVV10": 33.4, "r²SCAN": 37.9, "PBEsol": 32.1, "LDA": 17.5, "HSE06": 36.8}, {"member": "B", "note": "Its own record lists a doubt. The cell that is listed as tetragonal is so only on average. It has distorted with the cell's own period, and only 27% of the Hf and Zr that could have eight bonds keep them. An undistorted tetragonal phase would lie higher.", "r²SCAN+rVV10": -10.1, "r²SCAN": -6.3, "PBEsol": -7.7, "LDA": -14.9, "HSE06": -8.7}, {"member": "Sm", "note": "Its own record lists a doubt. The cell that is listed as tetragonal is so only on average. It has distorted with the cell's own period, and only 57% of the Hf and Zr that could have eight bonds keep them. An undistorted tetragonal phase would lie higher.", "r²SCAN+rVV10": 14.8, "r²SCAN": 17.5, "PBEsol": 13.2, "LDA": -1.3, "HSE06": 16.3}, {"member": "Dy", "r²SCAN+rVV10": 18.9, "r²SCAN": 24.5, "PBEsol": 17.8, "LDA": 1.5, "HSE06": 22.2}, {"member": "Er", "r²SCAN+rVV10": 19.8, "r²SCAN": 25.6, "PBEsol": 18.9, "LDA": 2.7, "HSE06": 23.2}, {"member": "Yb", "r²SCAN+rVV10": 21.3, "r²SCAN": 27.1, "PBEsol": 20.5, "LDA": 4.6, "HSE06": 24.6}, {"member": "Lu", "r²SCAN+rVV10": 24.0, "r²SCAN": 29.8, "PBEsol": 23.3, "LDA": 7.7, "HSE06": 26.8}, {"member": "Sb", "note": "Its own record lists a doubt. The cell that is listed as tetragonal is so only on average. It has distorted with the cell's own period, and only 53% of the Hf and Zr that could have eight bonds keep them. An undistorted tetragonal phase would lie higher.", "r²SCAN+rVV10": 19.1, "r²SCAN": 19.7, "PBEsol": 18.8, "LDA": 12.3, "HSE06": 15.9}, {"member": "Cr", "note": "A cell that was begun as the Pbcn phase ended nearest to the tetragonal one, 9.8 meV per formula unit lower in r²SCAN+rVV10, and isn't counted. Its own record lists a doubt. The cell that is listed as tetragonal is so only on average. It has distorted with the cell's own period, and only 65% of the Hf and Zr that could have eight bonds keep them. An undistorted tetragonal phase would lie higher.", "r²SCAN": 42.8, "PBEsol": 38.9, "LDA": 34.8, "HSE06": 38.3}, {"member": "Fe", "note": "A cell that was begun as the Pbcn phase ended nearest to the tetragonal one, 4.6 meV per formula unit lower in r²SCAN+rVV10, and isn't counted.", "r²SCAN+rVV10": 28.3, "r²SCAN": 30.3, "PBEsol": 25.3, "LDA": 14.0, "HSE06": 28.8}, {"member": "Pr", "note": "Its own record lists a doubt. The cell that is listed as tetragonal is so only on average. It has distorted with the cell's own period, and only 69% of the Hf and Zr that could have eight bonds keep them. An undistorted tetragonal phase would lie higher. In r²SCAN, the tetragonal phase relaxed to a structure nearer to the polar phase.", "r²SCAN+rVV10": 18.9, "PBEsol": 16.8, "LDA": 6.7, "HSE06": 18.1}, {"member": "Eu", "note": "Its own record lists a doubt. Of the Hf and Zr that could have eight bonds in the tetragonal cell, fewer keep them in r²SCAN (50%) than in r²SCAN+rVV10 (80%). So that cell has distorted there, and part of the difference between the functionals is one of structure.", "r²SCAN+rVV10": 19.0, "PBEsol": 17.0, "LDA": 3.8, "HSE06": 19.8}, {"member": "Tb", "r²SCAN+rVV10": 18.7, "r²SCAN": 24.2, "PBEsol": 17.5, "LDA": 1.1, "HSE06": 21.9}, {"member": "Ho", "r²SCAN+rVV10": 19.3, "r²SCAN": 24.9, "PBEsol": 18.3, "LDA": 2.0, "HSE06": 22.7}, {"member": "Tm", "r²SCAN+rVV10": 20.5, "r²SCAN": 26.3, "PBEsol": 19.6, "LDA": 3.5, "HSE06": 23.8}]}, {"quantity": "the polar phase's gap, in eV", "methods_and_checks": ["DFT, from structures that the learned potential PET-MAD proposed. Each semilocal functional has its own relaxations, and any other method is a single point on those of r²SCAN+rVV10. The gap counts a defect's level. The nearest checks against measurements follow. The HSE06 gap, against a film of Hf0.5Zr0.5O2: 6% too high on 1 value (mark 10%). This met our marks."], "members": [{"member": "Al", "r²SCAN+rVV10": 4.05, "r²SCAN": 4.07, "PBEsol": 3.6, "LDA": 3.61, "HSE06": 5.17}, {"member": "Y", "r²SCAN+rVV10": 3.79, "r²SCAN": 3.87, "PBEsol": 3.39, "LDA": 3.35, "HSE06": 4.9}, {"member": "La", "r²SCAN+rVV10": 3.94, "r²SCAN": 3.98, "PBEsol": 3.48, "LDA": 3.45, "HSE06": 5.01}, {"member": "Gd", "r²SCAN+rVV10": 3.77, "r²SCAN": 3.84, "PBEsol": 3.37, "LDA": 3.33, "HSE06": 4.87}, {"member": "Ga", "r²SCAN+rVV10": 4.02, "r²SCAN": 4.04, "PBEsol": 3.57, "LDA": 3.58, "HSE06": 5.14}, {"member": "Sc", "r²SCAN+rVV10": 3.88, "r²SCAN": 3.95, "PBEsol": 3.49, "LDA": 3.45, "HSE06": 5.02}, {"member": "B", "r²SCAN+rVV10": 4.24, "r²SCAN": 4.25, "PBEsol": 3.73, "LDA": 3.71, "HSE06": 5.36}, {"member": "Sm", "r²SCAN+rVV10": 3.79, "r²SCAN": 3.85, "PBEsol": 3.37, "LDA": 3.33, "HSE06": 4.87}, {"member": "Dy", "r²SCAN+rVV10": 3.77, "r²SCAN": 3.84, "PBEsol": 3.38, "LDA": 3.34, "HSE06": 4.88}, {"member": "Er", "r²SCAN+rVV10": 3.78, "r²SCAN": 3.86, "PBEsol": 3.38, "LDA": 3.35, "HSE06": 4.89}, {"member": "Yb", "r²SCAN+rVV10": 3.79, "r²SCAN": 3.87, "PBEsol": 3.39, "LDA": 3.36, "HSE06": 4.91}, {"member": "Lu", "r²SCAN+rVV10": 3.79, "r²SCAN": 3.87, "PBEsol": 3.4, "LDA": 3.36, "HSE06": 4.93}, {"member": "Sb", "r²SCAN+rVV10": 2.57, "r²SCAN": 2.63, "PBEsol": 2.25, "LDA": 2.17, "HSE06": 3.3}, {"member": "Cr", "r²SCAN+rVV10": 2.66, "r²SCAN": 2.62, "PBEsol": 1.55, "LDA": 1.44, "HSE06": 4.47}, {"member": "Fe", "r²SCAN+rVV10": 1.91, "r²SCAN": 1.89, "PBEsol": 0.92, "LDA": 0.68, "HSE06": 3.72}, {"member": "Pr", "r²SCAN+rVV10": 3.86, "r²SCAN": 3.9, "PBEsol": 3.41, "LDA": 3.38, "HSE06": 4.93}, {"member": "Eu", "r²SCAN+rVV10": 3.77, "r²SCAN": 3.84, "PBEsol": 3.37, "LDA": 3.33, "HSE06": 4.87}, {"member": "Tb", "r²SCAN+rVV10": 3.77, "r²SCAN": 3.84, "PBEsol": 3.37, "LDA": 3.34, "HSE06": 4.87}, {"member": "Ho", "r²SCAN+rVV10": 3.77, "r²SCAN": 3.85, "PBEsol": 3.38, "LDA": 3.34, "HSE06": 4.88}, {"member": "Tm", "r²SCAN+rVV10": 3.79, "r²SCAN": 3.86, "PBEsol": 3.39, "LDA": 3.35, "HSE06": 4.91}], "agreement": {"margin": 0.03, "all methods": {"on_each_member's_sign": {"agree": 20, "disagree": 0}, "on_each_pair's_order": {"agree": 123, "disagree": 2, "too_close_to_tell": 65}}, "r²SCAN against r²SCAN+rVV10": {"on_each_member's_sign": {"agree": 20, "disagree": 0}, "on_each_pair's_order": {"agree": 128, "disagree": 0, "too_close_to_tell": 62}, "mean_difference": 0.0505, "mean_absolute_difference_as_percent_of_the_mean_size": 1.6, "mean_absolute_difference_in_changes_between_members_as_percent_of_their_mean_size": 7.5}, "PBEsol against r²SCAN+rVV10": {"on_each_member's_sign": {"agree": 20, "disagree": 0}, "on_each_pair's_order": {"agree": 124, "disagree": 1, "too_close_to_tell": 65}, "mean_difference": -0.476, "mean_absolute_difference_as_percent_of_the_mean_size": 13.1, "mean_absolute_difference_in_changes_between_members_as_percent_of_their_mean_size": 31.3}, "LDA against r²SCAN+rVV10": {"on_each_member's_sign": {"agree": 20, "disagree": 0}, "on_each_pair's_order": {"agree": 126, "disagree": 1, "too_close_to_tell": 63}, "mean_difference": -0.523, "mean_absolute_difference_as_percent_of_the_mean_size": 14.4, "mean_absolute_difference_in_changes_between_members_as_percent_of_their_mean_size": 34.4}, "HSE06 against r²SCAN+rVV10": {"on_each_member's_sign": {"agree": 20, "disagree": 0}, "on_each_pair's_order": {"agree": 127, "disagree": 1, "too_close_to_tell": 62}, "mean_difference": 1.16, "mean_absolute_difference_as_percent_of_the_mean_size": 31.9, "mean_absolute_difference_in_changes_between_members_as_percent_of_their_mean_size": 37.7}}}, {"quantity": "the barrier to uniform reversal by the tetragonal structure, in meV per formula unit", "methods_and_checks": ["DFT, from structures that the learned potential PET-MAD proposed. Each semilocal functional has its own relaxations, and any other method is a single point on those of r²SCAN+rVV10. A barrier is its top over the starting state, so it leaves out the larger climb from any lower structure on the way. Barriers have no measured values. The nearest checks against measurements follow, for r²SCAN+rVV10. The steepest slope of a uniform reversal's energy against its polarisation, on the route where it's least, against the coercive fields along c of (111) HfO2 films with Ce, Y or Zr: 7.7 times as large on 5 values (mark 50%). This missed our marks. Films switch by nuclei and moving walls."], "members": [{"member": "Al", "r²SCAN+rVV10": 49.2, "r²SCAN": 45.8, "PBEsol": 45.9, "LDA": 48.1}, {"member": "Y", "r²SCAN+rVV10": 46.5, "r²SCAN": 47.6, "PBEsol": 43.9, "LDA": 39.4}, {"member": "La", "r²SCAN+rVV10": 58.8, "r²SCAN": 55.0, "PBEsol": 52.1, "LDA": 50.6, "HSE06": 52.4}, {"member": "Gd", "r²SCAN+rVV10": 50.4, "r²SCAN": 50.1, "PBEsol": 47.1, "LDA": 41.2, "HSE06": 48.2}, {"member": "Ga", "r²SCAN+rVV10": 45.4, "r²SCAN": 42.5, "PBEsol": 43.1, "LDA": 44.3, "HSE06": 40.8}, {"member": "Sc", "r²SCAN+rVV10": 47.0, "r²SCAN": 47.8, "PBEsol": 44.9, "LDA": 41.1, "HSE06": 45.4}, {"member": "B", "r²SCAN+rVV10": 93.1, "r²SCAN": 91.0, "PBEsol": 87.8, "LDA": 85.8, "HSE06": 89.4}, {"member": "Sm", "note": "Its own record lists a doubt. In LDA the band by the tetragonal structure settled on another way than in r²SCAN+rVV10, so its top (57.6 meV per formula unit) isn't counted as this route's barrier.", "r²SCAN+rVV10": 53.1, "r²SCAN": 52.0, "PBEsol": 49.3, "HSE06": 50.1}, {"member": "Dy", "r²SCAN+rVV10": 47.2, "r²SCAN": 48.3, "PBEsol": 44.6, "LDA": 40.0, "HSE06": 45.7}, {"member": "Er", "r²SCAN+rVV10": 46.0, "r²SCAN": 47.1, "PBEsol": 43.7, "LDA": 39.3}, {"member": "Yb", "r²SCAN+rVV10": 45.2, "r²SCAN": 46.2, "PBEsol": 43.2, "LDA": 39.2, "HSE06": 44.0}, {"member": "Lu", "r²SCAN+rVV10": 45.6, "r²SCAN": 46.6, "PBEsol": 43.8, "LDA": 39.8, "HSE06": 44.3}, {"member": "Sb", "r²SCAN+rVV10": 55.8, "r²SCAN": 54.7, "PBEsol": 52.3, "LDA": 52.3, "HSE06": 52.6}, {"member": "Cr", "note": "Its own record lists a doubt. In PBEsol, the top of the route by the tetragonal structure didn't settle, so it has no value there.", "r²SCAN+rVV10": 74.6, "r²SCAN": 64.5, "LDA": 74.2, "HSE06": 67.9}, {"member": "Fe", "r²SCAN+rVV10": 45.5, "r²SCAN": 45.2, "PBEsol": 42.6, "HSE06": 43.9}, {"member": "Pr", "r²SCAN+rVV10": 54.8, "r²SCAN": 51.8, "PBEsol": 47.2, "LDA": 49.3, "HSE06": 49.3}, {"member": "Eu", "r²SCAN+rVV10": 51.8, "r²SCAN": 51.1, "PBEsol": 48.2, "LDA": 42.2, "HSE06": 49.3}, {"member": "Tb", "r²SCAN+rVV10": 48.5, "r²SCAN": 49.0, "PBEsol": 45.7, "LDA": 40.4, "HSE06": 46.9}, {"member": "Ho", "r²SCAN+rVV10": 46.6, "r²SCAN": 47.7, "PBEsol": 44.1, "LDA": 39.6, "HSE06": 45.2}, {"member": "Tm", "r²SCAN+rVV10": 45.4, "r²SCAN": 46.8, "PBEsol": 43.3, "LDA": 39.2, "HSE06": 44.1}]}, {"quantity": "the barrier to uniform reversal across the cation planes, in meV per formula unit", "methods_and_checks": ["DFT, from structures that the learned potential PET-MAD proposed. Each semilocal functional has its own relaxations, and any other method is a single point on those of r²SCAN+rVV10. A barrier is its top over the starting state, so it leaves out the larger climb from any lower structure on the way. Barriers have no measured values. The nearest checks against measurements follow, for r²SCAN+rVV10. The steepest slope of a uniform reversal's energy against its polarisation, on the route where it's least, against the coercive fields along c of (111) HfO2 films with Ce, Y or Zr: 7.7 times as large on 5 values (mark 50%). This missed our marks. Films switch by nuclei and moving walls."], "members": [{"member": "Al", "r²SCAN+rVV10": 141.4, "r²SCAN": 154.7, "PBEsol": 140.3, "LDA": 136.0, "HSE06": 170.8}, {"member": "Y", "r²SCAN+rVV10": 146.7, "r²SCAN": 158.2, "PBEsol": 148.8, "LDA": 146.3, "HSE06": 176.8}, {"member": "La", "r²SCAN+rVV10": 136.1, "r²SCAN": 146.6, "PBEsol": 137.1, "LDA": 134.4, "HSE06": 164.3}, {"member": "Gd", "r²SCAN+rVV10": 142.4, "r²SCAN": 153.7, "PBEsol": 144.6, "LDA": 142.1, "HSE06": 172.0}, {"member": "Ga", "r²SCAN+rVV10": 139.6, "r²SCAN": 153.0, "PBEsol": 140.1, "LDA": 136.1, "HSE06": 170.1}, {"member": "Sc", "r²SCAN+rVV10": 149.3, "r²SCAN": 159.9, "PBEsol": 150.2, "LDA": 148.0, "HSE06": 177.7}, {"member": "B", "r²SCAN+rVV10": 227.8, "r²SCAN": 235.9, "PBEsol": 204.9, "LDA": 237.1, "HSE06": 257.6}, {"member": "Sm", "r²SCAN+rVV10": 139.9, "r²SCAN": 151.0, "PBEsol": 141.9, "LDA": 139.5, "HSE06": 169.0}, {"member": "Dy", "r²SCAN+rVV10": 145.0, "r²SCAN": 156.5, "PBEsol": 147.2, "LDA": 144.7, "HSE06": 174.6}, {"member": "Er", "r²SCAN+rVV10": 147.4, "r²SCAN": 159.0, "PBEsol": 149.5, "LDA": 147.0, "HSE06": 177.5}, {"member": "Yb", "r²SCAN+rVV10": 149.6, "r²SCAN": 161.4, "PBEsol": 151.7, "LDA": 149.2, "HSE06": 180.1}, {"member": "Lu", "r²SCAN+rVV10": 151.0, "r²SCAN": 162.8, "PBEsol": 153.2, "LDA": 150.9, "HSE06": 181.6}, {"member": "Sb", "r²SCAN+rVV10": 147.1, "r²SCAN": 158.8, "PBEsol": 146.7, "LDA": 143.4, "HSE06": 175.8}, {"member": "Cr", "r²SCAN+rVV10": 187.9, "r²SCAN": 203.5, "PBEsol": 185.4, "LDA": 178.3, "HSE06": 221.9}, {"member": "Fe", "r²SCAN+rVV10": 134.7, "r²SCAN": 146.4, "PBEsol": 135.3, "LDA": 131.4, "HSE06": 163.5}, {"member": "Pr", "r²SCAN+rVV10": 136.6, "r²SCAN": 147.4, "PBEsol": 138.3, "LDA": 135.8, "HSE06": 165.1}, {"member": "Eu", "r²SCAN+rVV10": 140.9, "r²SCAN": 152.1, "PBEsol": 143.2, "LDA": 140.7, "HSE06": 170.3}, {"member": "Tb", "r²SCAN+rVV10": 143.6, "r²SCAN": 155.0, "PBEsol": 145.9, "LDA": 143.5, "HSE06": 173.3}, {"member": "Ho", "r²SCAN+rVV10": 146.3, "r²SCAN": 157.8, "PBEsol": 148.4, "LDA": 145.9, "HSE06": 176.1}, {"member": "Tm", "r²SCAN+rVV10": 148.5, "r²SCAN": 160.3, "PBEsol": 150.6, "LDA": 148.1, "HSE06": 178.7}], "agreement": {"margin": 2.0, "all methods": {"on_each_member's_sign": {"agree": 20, "disagree": 0}, "on_each_pair's_order": {"agree": 146, "disagree": 2, "too_close_to_tell": 42}}, "r²SCAN against r²SCAN+rVV10": {"on_each_member's_sign": {"agree": 20, "disagree": 0}, "on_each_pair's_order": {"agree": 154, "disagree": 0, "too_close_to_tell": 36}, "mean_difference": 11.6, "mean_absolute_difference_as_percent_of_the_mean_size": 7.7, "mean_absolute_difference_in_changes_between_members_as_percent_of_their_mean_size": 8.1}, "PBEsol against r²SCAN+rVV10": {"on_each_member's_sign": {"agree": 20, "disagree": 0}, "on_each_pair's_order": {"agree": 154, "disagree": 0, "too_close_to_tell": 36}, "mean_difference": 0.075, "mean_absolute_difference_as_percent_of_the_mean_size": 1.8, "mean_absolute_difference_in_changes_between_members_as_percent_of_their_mean_size": 21.3}, "LDA against r²SCAN+rVV10": {"on_each_member's_sign": {"agree": 20, "disagree": 0}, "on_each_pair's_order": {"agree": 152, "disagree": 0, "too_close_to_tell": 38}, "mean_difference": -1.17, "mean_absolute_difference_as_percent_of_the_mean_size": 1.4}, "HSE06 against r²SCAN+rVV10": {"on_each_member's_sign": {"agree": 20, "disagree": 0}, "on_each_pair's_order": {"agree": 155, "disagree": 0, "too_close_to_tell": 35}, "mean_difference": 29.8, "mean_absolute_difference_as_percent_of_the_mean_size": 19.8, "mean_absolute_difference_in_changes_between_members_as_percent_of_their_mean_size": 7.2}}}, {"quantity": "the barrier on the lowest free path found, in meV per formula unit", "methods_and_checks": ["DFT, from structures that the learned potential PET-MAD proposed. Each semilocal functional has its own relaxations, and any other method is a single point on those of r²SCAN+rVV10. A barrier is its top over the starting state, so it leaves out the larger climb from any lower structure on the way. On a free path the rows of atoms needn't reverse in step, so its barrier depends on the cell's size. The main method is r²SCAN+rVV10. The other methods have only the saddle that is highest in the main one. Barriers have no measured values. The nearest checks against measurements follow, for r²SCAN+rVV10. The steepest slope of a uniform reversal's energy against its polarisation, on the route where it's least, against the coercive fields along c of (111) HfO2 films with Ce, Y or Zr: 7.7 times as large on 5 values (mark 50%). This missed our marks. Films switch by nuclei and moving walls."], "members": [{"member": "Al", "r²SCAN+rVV10": 30.4, "r²SCAN": 28.5, "PBEsol": 30.3, "LDA": 31.4, "HSE06": 27.5}, {"member": "Y", "r²SCAN+rVV10": 40.9, "r²SCAN": 41.2, "PBEsol": 38.3, "LDA": 33.9, "HSE06": 39.0}, {"member": "La", "r²SCAN+rVV10": 39.6, "r²SCAN": 45.4, "PBEsol": 41.4, "LDA": 39.4, "HSE06": 52.8}, {"member": "Gd", "r²SCAN+rVV10": 42.0, "r²SCAN": 41.5, "PBEsol": 39.6, "LDA": 36.2, "HSE06": 39.5}, {"member": "Ga", "r²SCAN+rVV10": 30.1, "r²SCAN": 28.3, "PBEsol": 29.2, "LDA": 30.9, "HSE06": 26.6}, {"member": "Sc", "note": "Its rows are in step at its top.", "r²SCAN+rVV10": 44.2, "r²SCAN": 45.1, "PBEsol": 42.0, "LDA": 37.8, "HSE06": 43.0}, {"member": "B", "note": "Not every route had a reversed state to search towards.", "r²SCAN+rVV10": 69.3, "r²SCAN": 67.0, "PBEsol": 66.8, "LDA": 69.8, "HSE06": 65.9}, {"member": "Sm", "r²SCAN+rVV10": 41.1, "r²SCAN": 40.5, "PBEsol": 38.7, "LDA": 35.4, "HSE06": 38.9}, {"member": "Dy", "r²SCAN+rVV10": 41.4, "r²SCAN": 41.7, "PBEsol": 38.7, "LDA": 34.4, "HSE06": 39.7}, {"member": "Er", "r²SCAN+rVV10": 40.7, "r²SCAN": 41.2, "PBEsol": 38.4, "LDA": 34.0, "HSE06": 39.4}, {"member": "Yb", "r²SCAN+rVV10": 40.5, "r²SCAN": 41.1, "PBEsol": 38.5, "LDA": 34.0, "HSE06": 39.3}, {"member": "Lu", "r²SCAN": 42.0, "PBEsol": 39.3, "LDA": 34.9, "HSE06": 40.0}, {"member": "Sb", "r²SCAN+rVV10": 47.3, "r²SCAN": 45.1, "PBEsol": 46.0, "LDA": 44.2, "HSE06": 42.7}, {"member": "Cr", "note": "Its own record lists a doubt. The free path's top lies at 0.21 eV a cell in PET-MAD and 1.29 in r²SCAN+rVV10, where an atom has moved 0.43 Å from the path. So the search is a poor guide here, and it wasn't tested that this saddle still joins the two states.", "r²SCAN": 38.8, "PBEsol": 37.7, "LDA": 36.4, "HSE06": 37.2}, {"member": "Fe", "r²SCAN+rVV10": 38.9, "r²SCAN": 38.4, "PBEsol": 35.5, "LDA": 33.0, "HSE06": 36.0}, {"member": "Pr", "r²SCAN": 47.2, "PBEsol": 42.9, "LDA": 41.0}, {"member": "Eu", "r²SCAN+rVV10": 41.5, "r²SCAN": 41.0, "PBEsol": 39.2, "LDA": 35.8, "HSE06": 39.1}, {"member": "Tb", "r²SCAN+rVV10": 42.0, "r²SCAN": 42.0, "PBEsol": 39.1, "LDA": 34.9}, {"member": "Ho", "r²SCAN+rVV10": 41.0, "r²SCAN": 41.4, "PBEsol": 38.5, "LDA": 34.1, "HSE06": 39.4}, {"member": "Tm", "r²SCAN+rVV10": 40.5, "r²SCAN": 41.1, "PBEsol": 38.4, "LDA": 33.9, "HSE06": 39.2}]}, {"quantity": "the polarisation that reverses by the tetragonal structure, in μC/cm²", "methods_and_checks": ["DFT, from structures that the learned potential PET-MAD proposed. Each semilocal functional has its own relaxations, and any other method is a single point on those of r²SCAN+rVV10. The nearest checks against measurements follow, for r²SCAN+rVV10. The polarisation by the tetragonal route, against spontaneous ones inferred from Y-doped HfO2 films: 12% off on 3 values (mark 20%). This met our marks. That polarisation, against √3 times the remanent one of (111) HfO2 films with Ce, Y or Zr: 2.1 times as large on 5 values (mark 20%); the changes are 46% off; 2 of 2 go the right way. This missed our marks. A remanent value counts only the part of a film that is polar and switches."], "members": [{"member": "Al", "r²SCAN+rVV10": 43.1, "r²SCAN": 40.6, "PBEsol": 44.4, "LDA": 47.0}, {"member": "Y", "r²SCAN+rVV10": 48.8, "r²SCAN": 47.1, "PBEsol": 49.4, "LDA": 51.2}, {"member": "La", "r²SCAN+rVV10": 47.2, "r²SCAN": 45.5, "PBEsol": 47.7, "LDA": 49.2}, {"member": "Gd", "r²SCAN+rVV10": 48.7, "r²SCAN": 46.9, "PBEsol": 49.2, "LDA": 51.0}, {"member": "Ga", "r²SCAN": 42.3, "PBEsol": 45.6, "LDA": 47.9}, {"member": "Sc", "r²SCAN+rVV10": 50.1, "r²SCAN": 48.4, "PBEsol": 50.7, "LDA": 52.6}, {"member": "B", "r²SCAN+rVV10": 45.9, "r²SCAN": 44.3, "PBEsol": 46.3, "LDA": 47.9}, {"member": "Sm", "r²SCAN+rVV10": 48.4, "r²SCAN": 46.6, "PBEsol": 48.9, "LDA": 50.8}, {"member": "Dy", "r²SCAN+rVV10": 48.8, "r²SCAN": 47.2, "PBEsol": 49.4, "LDA": 51.3}, {"member": "Er", "r²SCAN+rVV10": 49.0, "r²SCAN": 47.4, "PBEsol": 49.6, "LDA": 51.6}, {"member": "Yb", "r²SCAN+rVV10": 49.4, "r²SCAN": 47.7, "PBEsol": 49.9, "LDA": 51.8}, {"member": "Lu", "r²SCAN+rVV10": 49.3, "r²SCAN": 47.8, "PBEsol": 50.0, "LDA": 51.9}, {"member": "Sb", "r²SCAN+rVV10": 45.9, "r²SCAN": 43.8, "PBEsol": 46.8, "LDA": 49.2}, {"member": "Cr", "r²SCAN+rVV10": 48.2, "r²SCAN": 45.7, "PBEsol": 48.6, "LDA": 51.0}, {"member": "Fe", "r²SCAN+rVV10": 49.5, "r²SCAN": 47.2, "PBEsol": 50.0, "LDA": 52.6}, {"member": "Pr", "r²SCAN+rVV10": 48.0, "r²SCAN": 46.1, "PBEsol": 48.3, "LDA": 50.1}, {"member": "Eu", "r²SCAN+rVV10": 48.6, "r²SCAN": 46.8, "PBEsol": 49.1, "LDA": 50.9}, {"member": "Tb", "r²SCAN+rVV10": 48.8, "r²SCAN": 47.1, "PBEsol": 49.3, "LDA": 51.1}, {"member": "Ho", "r²SCAN+rVV10": 48.9, "r²SCAN": 47.3, "PBEsol": 49.5, "LDA": 51.5}, {"member": "Tm", "r²SCAN+rVV10": 49.3, "r²SCAN": 47.6, "PBEsol": 49.8, "LDA": 51.6}]}, {"quantity": "the polarisation that reverses across the cation planes, in μC/cm²", "methods_and_checks": ["DFT, from structures that the learned potential PET-MAD proposed. Each semilocal functional has its own relaxations, and any other method is a single point on those of r²SCAN+rVV10. The nearest checks against measurements follow, for r²SCAN+rVV10. The polarisation by the tetragonal route, against spontaneous ones inferred from Y-doped HfO2 films: 12% off on 3 values (mark 20%). This met our marks. That polarisation, against √3 times the remanent one of (111) HfO2 films with Ce, Y or Zr: 2.1 times as large on 5 values (mark 20%); the changes are 46% off; 2 of 2 go the right way. This missed our marks. A remanent value counts only the part of a film that is polar and switches."], "members": [{"member": "Al", "r²SCAN+rVV10": 72.8, "r²SCAN": 74.4, "PBEsol": 71.6, "LDA": 71.3}, {"member": "Y", "r²SCAN+rVV10": 66.4, "r²SCAN": 67.7, "PBEsol": 66.4, "LDA": 66.4}, {"member": "La", "r²SCAN+rVV10": 65.4, "r²SCAN": 66.7, "PBEsol": 65.7, "LDA": 65.4}, {"member": "Gd", "r²SCAN+rVV10": 66.0, "r²SCAN": 67.4, "PBEsol": 66.1, "LDA": 66.1}, {"member": "Ga", "r²SCAN+rVV10": 71.3, "r²SCAN": 72.7, "PBEsol": 70.6, "LDA": 70.5}, {"member": "Sc", "r²SCAN+rVV10": 66.8, "r²SCAN": 67.9, "PBEsol": 66.6, "LDA": 66.6}, {"member": "B", "r²SCAN+rVV10": 74.8, "r²SCAN": 75.9, "PBEsol": 74.9, "LDA": 75.1}, {"member": "Sm", "r²SCAN+rVV10": 65.8, "r²SCAN": 67.3, "PBEsol": 66.0, "LDA": 65.9}, {"member": "Dy", "r²SCAN+rVV10": 66.2, "r²SCAN": 67.5, "PBEsol": 66.2, "LDA": 66.2}, {"member": "Er", "r²SCAN+rVV10": 66.5, "r²SCAN": 67.6, "PBEsol": 66.3, "LDA": 66.3}, {"member": "Yb", "r²SCAN+rVV10": 66.4, "r²SCAN": 67.6, "PBEsol": 66.3, "LDA": 66.3}, {"member": "Lu", "r²SCAN+rVV10": 66.5, "r²SCAN": 67.6, "PBEsol": 66.3, "LDA": 66.3}, {"member": "Sb", "r²SCAN+rVV10": 69.2, "r²SCAN": 70.6, "PBEsol": 68.6, "LDA": 68.3}, {"member": "Cr", "r²SCAN+rVV10": 73.7, "r²SCAN": 75.3, "PBEsol": 73.7, "LDA": 73.5}, {"member": "Fe", "r²SCAN+rVV10": 68.2, "r²SCAN": 70.2, "PBEsol": 68.0, "LDA": 67.3}, {"member": "Pr", "r²SCAN+rVV10": 65.3, "r²SCAN": 66.8, "PBEsol": 65.7, "LDA": 65.4}, {"member": "Eu", "r²SCAN+rVV10": 65.9, "r²SCAN": 67.3, "PBEsol": 66.1, "LDA": 66.0}, {"member": "Tb", "r²SCAN+rVV10": 66.1, "r²SCAN": 67.5, "PBEsol": 66.2, "LDA": 66.2}, {"member": "Ho", "r²SCAN+rVV10": 66.4, "r²SCAN": 67.6, "PBEsol": 66.3, "LDA": 66.3}, {"member": "Tm", "r²SCAN+rVV10": 66.4, "r²SCAN": 67.6, "PBEsol": 66.3, "LDA": 66.3}], "agreement": {"margin": 0.3, "all methods": {"on_each_member's_sign": {"agree": 20, "disagree": 0}, "on_each_pair's_order": {"agree": 127, "disagree": 0, "too_close_to_tell": 63}}, "r²SCAN against r²SCAN+rVV10": {"on_each_member's_sign": {"agree": 20, "disagree": 0}, "on_each_pair's_order": {"agree": 130, "disagree": 0, "too_close_to_tell": 60}, "mean_difference": 1.35, "mean_absolute_difference_as_percent_of_the_mean_size": 2.0, "mean_absolute_difference_in_changes_between_members_as_percent_of_their_mean_size": 8.2}, "PBEsol against r²SCAN+rVV10": {"on_each_member's_sign": {"agree": 20, "disagree": 0}, "on_each_pair's_order": {"agree": 127, "disagree": 0, "too_close_to_tell": 63}, "mean_difference": -0.11, "mean_absolute_difference_as_percent_of_the_mean_size": 0.4, "mean_absolute_difference_in_changes_between_members_as_percent_of_their_mean_size": 13.2}, "LDA against r²SCAN+rVV10": {"on_each_member's_sign": {"agree": 20, "disagree": 0}, "on_each_pair's_order": {"agree": 135, "disagree": 0, "too_close_to_tell": 55}, "mean_difference": -0.22, "mean_absolute_difference_as_percent_of_the_mean_size": 0.4, "mean_absolute_difference_in_changes_between_members_as_percent_of_their_mean_size": 15.6}}}]}